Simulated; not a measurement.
{"formula": "SrNi", "space_group": "Cmcm", "property": "electric field gradients and quadrupole couplings", "method": {"name": "r²SCAN", "program": "our DFT code", "known_error": "In our tests on 74 crystals, 83 quadrupole couplings of various elements lay typically 10% from the measured ones, and within 25% four times in five, though small ones can be far off."}, "notes": ["The gradients are for atoms at rest. Vzz is the tensor's principal value of largest size. A coupling is the size of eQVzz/h, for the isotope's tabulated quadrupole moment Q (Stone, IAEA, INDC(NDS)-0833, 2021).", "The gradient at Ni is less sure than the known error says. In our repeats of gradients over 0.3 × 10²¹ V/m² that passed our other checks, our DFT code's and VASP's sizes differed by over a quarter at 17 of 48 sites of Ni and 12 of 44 of Ir, against 4% of all others."], "caution": "Some of these results are doubtful; see the notes after them.", "structure": {"cell": {"a": 4.499, "b": 10.966, "c": 4.184}, "sites": [["Sr", "4c", 0, 0.1412, 0.25], ["Ni", "4c", 0, 0.4605, 0.25]], "relaxed_in": "r²SCAN", "starting_structure": "a calculated one, made by putting other elements into a structure from the Materials Project or the Crystallography Open Database and relaxing it with the learned potential PET-OMat"}, "values": {"sites": {"Sr": {"Vzz_1e21_V_per_m2": -4.49, "asymmetry": 0.42, "isotope": "87Sr", "quadrupole_coupling_size_MHz": 33.1, "highest_NQR_line_MHz": 5.44}, "Ni": {"Vzz_1e21_V_per_m2": 2.82, "asymmetry": 0.16, "Vzz_axis": "along c", "isotope": "61Ni", "quadrupole_coupling_size_MHz": 11.0, "highest_NQR_line_MHz": 5.54}}}, "ground_state": {"method": "r²SCAN", "program": "our DFT code", "energy_above_hull_meV_per_atom": 80, "magnetic_order": "none"}, "notes_on_the_results": {"notes": ["By Löwdin's projections, Ni's d orbitals hold 8.93 electrons, and dxy + dx²−y² − (dxz + dyz)/2 − dz² is +0.21, with z along the axis of Vzz. These counts move charge from anions to cations, so they compare only between sites with like neighbours, and to about 0.03 electron. A positive imbalance makes Vzz more positive, but uneven p orbitals, which aren't counted, often outweigh it.", "At Sr, a coarser mesh of k-points may change the gradient by up to a quarter, or by 0.04 × 10²¹ V/m² where it is small.", "The remaining notes are on the crystal's structure and ground state.", "Another structure of this formula, one from OQMD in space group P6_3/mmc, lies 77 meV per atom below the crystal."]}, "run_times": {"this_property": ["Our DFT code, r²SCAN single point with electric field gradients, 2 runs (4 atoms): 16 s (3,960 k-points) and 28 s (10,240 k-points) on 16 vCPUs (AMD EPYC).", "Our DFT code, r²SCAN single point (4 atoms, 2,048 k-points): 34 s on 4 vCPUs (AMD EPYC).", "Together these used 14 vCPU-minutes."]}}